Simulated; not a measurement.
{"formula": "MoCoZn", "space_group": "I4mm", "property": "relaxed structure and formation energy", "method": {"name": "r²SCAN", "program": "dft", "known_error": "On magnetic metals in our tests, it missed measured formation enthalpies by 0.08 eV per atom and volumes by 2% on average. Its competing phases and elements may have used any of our builds. Put on one zero, their energies agreed within 0.13 meV per atom in nine of ten, but about one magnetic run in fifty ended in another state."}, "notes": ["A learned potential took the relaxation's first steps, and DFT finished it. No distortion of lower symmetry was looked for, except any that an order of spins or orbitals brings, so the crystal may be unstable against one.", "The hull is built from a list of measured and predicted phases of these elements, in the same method. Most of those were relaxed by a learned potential and then loosely by DFT, which in a few left the potential's cell as it was.", "In our tests the cohesive energies of 22 transition metals missed by 0.4 eV per atom on average, and a compound carries its elements' errors in proportion.", "The states at the Fermi level are averaged over about 0.1 eV.", "The formation energy is relative to bcc Mo, ferromagnetic fcc Co (lower in r²SCAN than its usual form) and hcp Zn.", "Our list of phases has no other structure of this formula, so none was compared.", "r²SCAN puts the magnetic metals Cr, Fe and Co too low in energy beside many of their compounds, so one that has been made can seem unstable, most of all where that element is among its competing phases. In our tests, the formation energies of CoSb, Co₂P, Zr₂Co, HfCo₂, FeGe, FeSi and Cr₃Si lay about 0.1 to 0.2 eV per atom above measured ones, but those of Pt's alloys with Cr or Fe (CrPt₃, FePt, FePt₃ and Fe₃Pt) lay about as far below.", "r²SCAN can give a metal moments that are too large, or that the real one lacks, and can choose the wrong order."], "structure": {"cell": {"a": 2.76, "c": 10.442}, "sites": [["Mo", "2a", 0, 0, 0], ["Co", "2a", 0, 0, 0.3413], ["Zn", "2a", 0, 0, 0.6881]], "relaxed_in": "r²SCAN", "before_relaxation": {"source": "a calculated one from the Alexandria database", "space_group": "I4mm", "cell": {"a": 2.733, "c": 10.67}, "sites": [["Mo", "2a", 0, 0, 0], ["Co", "2a", 0, 0, 0.3436], ["Zn", "2a", 0, 0, 0.6901]]}}, "values": {"formation_energy_eV_per_atom": 0.052, "energy_above_hull_meV_per_atom": 90, "cohesive_energy_eV_per_atom": 3.89, "band_gap_eV": 0.0, "states_at_fermi_level_per_eV_per_atom": 0.38, "unenhanced_sommerfeld_coefficient_mJ_per_K2_per_mol_of_atoms": 0.9, "density_g_per_cm3": 9.2, "volume_Å3_per_atom": 13.25, "magnetic_order": "antiferromagnetic", "kind_of_order_is_decided_in_this_method": true, "net_moment_μB_per_formula_unit": 0.0, "dimensions_of_bonding": 3, "is_polar": true, "nearest_neighbours_Å": {"Co–Zn": 2.52, "Mo–Co": 2.56}, "neighbours": {"Mo": "4 Co at 2.56 Å, 4 Mo at 2.76 Å and 4 Zn at 2.77 Å [cuboctahedron]", "Co": "4 Zn at 2.52 Å, 4 Mo at 2.56 Å and 4 Co at 2.76 Å [cuboctahedron]", "Zn": "4 Co at 2.52 Å, 4 Zn at 2.76 Å and 4 Mo at 2.77 Å [cuboctahedron]"}, "lowest_mixture_of_other_formulas": [{"formula": "Co2Zn3", "space_group": "P4_132", "share_of_atoms": 0.556, "formation_energy_eV_per_atom": -0.069, "structure_is_from": "our own calculations"}, {"formula": "Mo", "share_of_atoms": 0.333}, {"formula": "Co", "share_of_atoms": 0.111}], "energy_above_that_mixture_meV_per_atom": 90}, "run_times": {"relaxation_and_ground_state": ["The learned potential PET-OMat, first guess at the structure, which DFT may not use (3 atoms): 8 s on 4 vCPUs (Intel Xeon).", "r²SCAN single point, 11 runs: from 5 s (3 atoms, 243 k-points, spin-polarised) to 30 s (6 atoms, 1,200 k-points, spin-polarised) on 4 vCPUs (AMD EPYC), summing to 2.5 min.", "r²SCAN single point, 3 runs (12 atoms, spin-polarised, light settings): from 12 s (288 k-points) to 34 s (400 k-points) on 16 vCPUs (AMD EPYC), summing to 60 s.", "r²SCAN relaxation (3 atoms, 1,125 k-points, spin-polarised, 6 steps): 19 s on 4 vCPUs (AMD EPYC).", "r²SCAN relaxation, 4 runs (spin-polarised): from 15 s (6 atoms, 480 k-points, 6 steps) to 37 s (3 atoms, 6,561 k-points, 7 steps) on 16 vCPUs (AMD EPYC), summing to 94 s.", "r²SCAN single point with band energies (6 atoms, 1,200 k-points, bands at 462 k-points, spin-polarised): 29 s on 16 vCPUs (AMD EPYC).", "Together these used 60 vCPU-minutes."]}}